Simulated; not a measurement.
{"property": "XPS core-level shifts at a defect", "host": "α-Al₂O₃", "formula": "Al2O3", "space_group": "R-3c", "defect": "Ga on a site of Al next to an interstitial H", "symbol": "Ga_Al–H_i(-1)", "charge": -1, "series": ["Core-level shifts of Ga in α-Al₂O₃", "Core-level shifts of the host's atoms around a guest on a site of Al next to an interstitial H in α-Al₂O₃"], "method": "Every value is calculated by DFT, and not measured, in the plane-wave PAW program VASP 6.6.1. The cell has 190 sites, on a lattice from r²SCAN in our DFT code, with one mean-value k-point, a cutoff of 410 eV, a finer grid for the density than usual and the PAW files Al_GW, Ga_d_GW, H and O. The start is the lowest state of this charge in an earlier search of many sites, shapes and spins, in r²SCAN and HSE06. Its relaxation is in the meta-GGA r²SCAN, as a closed shell. That state's bonds, charges and core levels are used to choose at most three atoms, within 5.5 Å of the defect. On that structure, r²SCAN, the screened hybrid HSE06 and the GGA PBEsol give each one's binding energy as the difference of two total energies (ΔSCF), without and with a whole core hole. Its electron leaves the cell, the valence electrons relax, and the atoms and the other core electrons are held. The hole has no spin, and there is no spin–orbit coupling. Such an energy holds a constant of the PAW file, so only its shift is given, from a reference in the same supercell. Our own code aligns each cell with the perfect one by its far atoms' core levels, and takes out the potential of a charged defect's images, as Kumagai and Oba's point charges (Phys. Rev. B 89, 195205) in the crystal's calculated static permittivity. Bader charges are from critic2, with the smooth valence density summed in the whole density's basins, so they can differ from all-electron ones. The warm-ups start from neutral atoms' density, which in a charged cell draws a harmless warning from VASP's mixer (BRMIX).", "definitions": "A positive shift is to a higher binding energy. It's that between two peaks of one sample, with one Fermi level, in the limit of few defects. A defect that moves the Fermi level also moves all the peaks together, which isn't counted. A charged defect's own potential is counted, with no screening by free carriers or by a nearby defect of the other sign. The initial-state part is from the Kohn–Sham core level in the ground state, and the screening part is the rest, which is negative where the electrons screen the hole better than at the reference. The final state is the one that an SCF with a closed shell reached, and there are no satellites, widths or intensities. Few atoms lie beside a dilute defect, so a shift doesn't show that its peak could be seen. A small v is a vacancy.", "lab_check": "This method missed its lab check, whose mark was a mean miss of 25%. On 36 shifts of a host's atom with one or two known bonds changed, r²SCAN's mean miss was 0.63 eV, or 56% of the measured shifts' mean size (59% in HSE06 and 52% in PBEsol). Of the 34 that were measured at 0.3 eV or more, it gave 33 the right sign and 1 almost no shift, but it gave the smaller shift of Si–H in silicon the wrong sign. All are lines of O, C, Si, Ge or As, so no metal's line was checked, and none was measured at a lone defect in a bulk crystal. They are of the same bond at a surface, at an interface or in a film, where its strain, screening and charge differ. Our shift was too large in 13 of the 14 where our defect was charged (mostly O–H), and too small in 15 of the 22 where it was neutral. On 6 shifts between two forms of a guest, mostly in heavily doped or implanted samples, r²SCAN's mean miss was 2.55 eV (89%), with every sign right. Most of that miss is from two shifts in SiO₂ between forms of opposite charge, which it made about 2.5 times too large.", "known_error": "In our tests in r²SCAN, a cell about twice as large moved 35 shifts at 16 charged defects by a mean 0.02 eV (1.5% of their mean size) and at most 0.08, and 12 shifts at 6 neutral ones by a mean 0.04 eV (6%) and at most 0.15, at a deep defect in silicon. A cutoff of 600 eV with harder PAW files for the light elements moved 20 shifts by a mean 0.01 eV (0.7%). Like atoms' core levels in the perfect cells differ by up to 0.04 eV, and mostly by under 0.01, so a shift of under 0.1 eV means little. Searching 61 defects again, with three times the random moves, found a lower state at 7 of their 183 stable charges (4%).", "notes": ["H has no core level.", "In our tests on a few gas molecules, the frozen core of this PAW file for Al put two Al 2p shifts a mean 0.15 eV (12%) off all-electron ΔSCF's in PySCF."], "lines": [{"line": "Ga 2p", "atom": "Ga1", "which": "the defect's own Ga", "neighbours_in_r²SCAN": "1 H at 1.58 Å and 6 O at 1.95 to 2.22 Å", "Bader_charge_in_r²SCAN_e": 1.86, "against": "the line of Ga_Al(0) in the same crystal", "shift_eV": {"r²SCAN": -0.87, "HSE06": -0.85, "PBEsol": -0.89}, "agreement_between_methods": "The three methods agree on the sign. They span 0.04 eV, or 5% of their mean size.", "parts_in_r²SCAN_eV": {"initial_state": -0.62, "screening": -0.25}, "alignment_and_images_included_in_r²SCAN_eV": -0.31, "reference_sites_in_r²SCAN": [{"neighbours": "6 O at 1.90 to 2.05 Å", "Bader_charge_e": 1.98}]}, {"line": "O 1s", "atom": "O6", "which": "the O whose bonds the defect changes most, or one of several such, which is on or near a site of its own, 2.0 Å from the nearest part of the defect", "neighbours_in_r²SCAN": "3 Al at 1.83 to 1.94 Å and 1 Ga at 1.95 Å", "Bader_charge_in_r²SCAN_e": -1.59, "against": "the line of O in the perfect crystal", "shift_eV": {"r²SCAN": -0.8, "HSE06": -0.77, "PBEsol": -0.78}, "agreement_between_methods": "The three methods agree on the sign. They span 0.03 eV, or 4% of their mean size.", "parts_in_r²SCAN_eV": {"initial_state": -0.58, "screening": -0.22}, "alignment_and_images_included_in_r²SCAN_eV": -0.29, "reference_sites_in_r²SCAN": [{"neighbours": "4 Al at 1.86 to 1.97 Å", "Bader_charge_e": -1.68}]}, {"line": "Al 2p", "atom": "Al3", "which": "the Al whose bonds the defect changes most, or one of several such, which is on or near a site of its own, 1.8 Å from the nearest part of the defect", "neighbours_in_r²SCAN": "1 H at 1.75 Å and 6 O at 1.87 to 2.09 Å", "Bader_charge_in_r²SCAN_e": 2.52, "against": "the line of Al in the perfect crystal", "shift_eV": {"r²SCAN": -0.34, "HSE06": -0.3, "PBEsol": -0.36}, "agreement_between_methods": "The three methods agree on the sign. They span 0.06 eV, or 18% of their mean size.", "parts_in_r²SCAN_eV": {"initial_state": -0.16, "screening": -0.18}, "alignment_and_images_included_in_r²SCAN_eV": -0.29, "reference_sites_in_r²SCAN": [{"neighbours": "6 O at 1.86 to 1.97 Å", "Bader_charge_e": 2.52}]}], "structure_in_r²SCAN": {"shape": "One Ga lies 0.32 Å from a 6-fold site of Al, with 1 H at 1.58 Å and 6 O at 1.95 to 2.22 Å. One H lies between the sites, with 1 Ga at 1.58 Å, 1 Al at 1.75 Å and 3 O at 2.11 Å. Those two atoms are 1.58 Å apart.", "largest_force_eV_per_Å": 0.02, "triplet_above_the_closed_shell_at_this_structure_and_k_point_eV": 4.61, "nearest_and_most_shifted_atoms": {"columns": "atom, x, y and z (Å from the defect's middle), Bader charge (e), and initial-state shift (eV; Al 2p, Ga 2p and O 1s) from its own site in the perfect crystal, or for one of the defect's own atoms from its reference", "rows": ["Ga1 0.000 0.000 -0.790 +1.86 -0.62", "H2 0.001 0.000 0.791 -0.58 –", "Al3 0.000 0.001 2.541 +2.52 -0.16", "O4 -1.038 -1.581 -0.312 -1.59 -0.57", "O5 -0.852 1.690 -0.312 -1.59 -0.57", "O6 1.888 -0.105 -0.313 -1.59 -0.58", "O7 0.793 -1.585 1.934 -1.68 -0.46", "O8 -1.770 0.108 1.933 -1.68 -0.45", "O9 0.976 1.482 1.933 -1.68 -0.46", "O10 0.748 -1.285 -2.441 -1.63 -0.57", "O11 -1.490 -0.004 -2.442 -1.63 -0.58", "O12 0.740 1.294 -2.442 -1.63 -0.58", "Al13 2.423 -1.384 1.040 +2.52 -0.32", "Al14 -2.411 -1.405 1.040 +2.52 -0.32", "Al15 -0.013 2.793 1.040 +2.52 -0.32", "Al16 0.002 -2.797 0.586 +2.52 -0.34", "Al17 -0.001 0.002 -3.664 +2.52 -0.50", "O18 3.898 -1.415 -0.277 -1.68 -0.46"]}, "references": {"Ga_Al(0)": "One Ga lies on a 6-fold site of Al, with 6 O at 1.90 to 2.05 Å."}, "primitive_cell_Å": ["-4.7596 0.0000 0.0000", "2.3798 -4.1219 0.0000", "-2.3798 1.3740 4.3321"], "supercell_matrix": [[-2, -3, -1], [0, 2, -1], [3, 0, -1]], "nearest_image_Å": 12.7}, "run_times": ["r²SCAN relaxation in VASP, with core levels and a triplet's single point, 2 runs (190 to 191 atoms): 518 to 550 s each on 16 vCPUs (AMD EPYC, Intel Xeon).", "r²SCAN relaxation of the perfect cell in VASP, with core levels (190 atoms): 185 s on 16 vCPUs (Intel Xeon).", "r²SCAN single point in VASP, and its Bader charges in critic2, 3 runs (190 to 191 atoms): 439 to 488 s each on 16 vCPUs (AMD EPYC).", "r²SCAN single points without a core hole and with each, in VASP, from a semilocal warm-up, 4 runs (190 to 191 atoms): 357 to 567 s each on 16 vCPUs (AMD EPYC).", "HSE06 single point without a core hole, in VASP, from a semilocal warm-up, 3 runs (190 to 191 atoms): 898 to 1,540 s each on 16 vCPUs (AMD EPYC).", "HSE06 single point with a core hole, in VASP, from a semilocal warm-up, 6 runs (190 to 191 atoms): 961 to 1,514 s each on 16 vCPUs (AMD EPYC, Intel Xeon).", "PBEsol single points without a core hole and with each, in VASP, from a semilocal warm-up, 4 runs (190 to 191 atoms): 172 to 413 s each on 16 vCPUs (AMD EPYC, Intel Xeon).", "PBEsol single point without a core hole, in VASP, from a semilocal warm-up (190 atoms): 137 s on 16 vCPUs (AMD EPYC)."]}